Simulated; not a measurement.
{"formula": "CrNi5Rh2", "space_group": "Pbam", "property": "Bader charges", "method": {"name": "r²SCAN, with Bader's analysis of the density", "program": "our DFT code", "known_error": "In our tests on over 100 crystals, our DFT code's and VASP's mean charges of an element differed by 0.01 e in the median, and by about 0.3 e at most, in perchlorates, where our DFT code's match a calculation with all the electrons."}, "notes": ["Sites are numbered by element in the order of the structure's list, and are given only where an element's atoms differ by 0.05 e or more.", "A Bader charge is not an oxidation state: in a salt it's usually smaller, and in an alloy it also counts how the atoms share the space.", "Our own script averages the atoms' charges, and gives any maximum of the density on a bond between two like atoms of a non-metal or metalloid to those atoms.", "Electrons between the atoms, as in an electride, count as an atom's unless the density has a maximum there.", "The remaining notes are on the crystal's structure and ground state.", "r²SCAN puts the magnetic metals Cr, Fe and Co too low in energy beside many of their compounds, so one that has been made can seem unstable, most of all where that element is among its competing phases.", "r²SCAN can give a metal moments that are too large, or that the real one lacks, and can choose the wrong order."], "structure": {"cell": {"a": 5.128, "b": 10.25, "c": 3.573}, "sites": [["Cr", "2a", 0, 0, 0], ["Ni", "2c", 0, 0.5, 0], ["Ni", "4g", 0.0054, 0.2495, 0], ["Ni", "4h", 0.2419, 0.6281, 0.5], ["Rh", "4h", 0.2462, 0.8764, 0.5]], "relaxed_in": "r²SCAN", "starting_structure": "a calculated one from the Alexandria database"}, "values": {"mean_charges_e": {"Cr": 0.93, "Ni": 0.01, "Rh": -0.49}, "charges_of_unlike_sites_e": {"Ni1": -0.02, "Ni2": 0.05, "Ni3": -0.02}, "mean_basin_volumes_Å3": {"Cr": 9.6, "Ni": 10.9, "Rh": 15.0}}, "ground_state": {"method": "r²SCAN", "program": "our DFT code", "energy_above_hull_meV_per_atom": 57, "magnetic_order": "ferrimagnetic"}, "run_times": {"this_property": ["Our DFT code, r²SCAN single point with Bader charges (16 atoms, 448 k-points, spin-polarised): 2.5 min on 16 vCPUs (Intel Xeon)."]}}